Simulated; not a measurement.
{"formula": "TaNbCr4", "space_group": "F-43m", "property": "electric field gradients and quadrupole couplings", "method": {"name": "r²SCAN", "program": "dft", "known_error": "In our tests on 74 crystals, 83 quadrupole couplings of various elements lay typically 10% from the measured ones, and within 25% four times in five, though small ones can be far off."}, "notes": ["The gradients are for atoms at rest. Vzz is the tensor's principal value of largest size. A coupling is the size of eQVzz/h, for the isotope's tabulated quadrupole moment Q (Stone, IAEA, INDC(NDS)-0833, 2021).", "Spin–orbit coupling is left out, which can move the gradients at and beside Ta. In our tests it moved some heavy elements' by next to nothing, and Bi's in Bi₂Se₃ by over half.", "The remaining notes are on the crystal's structure and ground state.", "r²SCAN puts the magnetic metals Cr, Fe and Co too low in energy beside many of their compounds, so one that has been made can seem unstable, most of all where that element is among its competing phases."], "structure": {"cell": {"a": 6.903}, "sites": [["Ta", "4a", 0, 0, 0], ["Nb", "4c", 0.25, 0.25, 0.25], ["Cr", "16e", 0.625, 0.625, 0.625]], "relaxed_in": "r²SCAN", "starting_structure": "a calculated one from the Open Quantum Materials Database"}, "values": {"sites": {"Ta": {"Vzz_1e21_V_per_m2": 0.0}, "Nb": {"Vzz_1e21_V_per_m2": 0.0}, "Cr": {"Vzz_1e21_V_per_m2": -1.71, "asymmetry": 0.0, "Vzz_axis": "along ⟨111⟩", "isotope": "53Cr", "quadrupole_coupling_size_MHz": 6.19, "highest_NQR_line_MHz": 3.09}}}, "ground_state": {"method": "r²SCAN", "program": "dft", "energy_above_hull_meV_per_atom": 106, "magnetic_order": "none"}, "notes_on_the_results": {"notes": ["Among the atoms of Cr, Vzz lies along 4 different directions.", "By Löwdin's projections, Cr's d orbitals hold 5.23 electrons, and dxy + dx²−y² − (dxz + dyz)/2 − dz² is −0.05, with z along the axis of Vzz. These counts move charge from anions to cations, so they compare only between sites with like neighbours, and to about 0.03 electron. A positive imbalance makes Vzz more positive, but uneven p orbitals, which aren't counted, often outweigh it."]}, "run_times": {"this_property": ["r²SCAN single point with electric field gradients, 2 runs (6 atoms): 15 s (13×13×13 k-mesh) and 25 s (17×17×17 k-mesh) on 4 vCPUs (AMD EPYC).", "r²SCAN single point (6 atoms, 10×10×10 k-mesh): 10 s on 4 vCPUs (AMD EPYC).", "Together these used 3.3 vCPU-minutes."]}}